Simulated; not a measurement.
{"formula": "Na2ZnAlF7", "space_group": "Imma", "property": "relaxed structure and formation energy", "method": {"name": "r²SCAN", "program": "dft", "known_error": "On oxides and halides in our tests, it missed measured formation enthalpies by 0.07 eV per atom and volumes by 1% on average. Its competing phases and elements may have used any of our builds. Put on one zero, their energies agreed within 0.13 meV per atom in nine of ten, but about one magnetic run in fifty ended in another state."}, "notes": ["A learned potential took the relaxation's first steps, and DFT finished it. No distortion of lower symmetry was looked for, except any that an order of spins or orbitals brings, so the crystal may be unstable against one.", "The hull is built from a list of measured and predicted phases of these elements, in the same method. Most of those were relaxed by a learned potential and then loosely by DFT, which in a few left the potential's cell as it was.", "A label such as Na1 counts that element's sites, in the structure's order.", "The formation energy is relative to bcc Na, hcp Zn, fcc Al and F₂ molecules.", "Our list of phases has no other structure of this formula, so none was compared.", "The gap of a halide in r²SCAN is typically 25 to 35% too narrow, by our tests."], "structure": {"cell": {"a": 7.052, "b": 10.104, "c": 7.352}, "sites": [["Na", "4a", 0, 0, 0], ["Na", "4c", 0.25, 0.25, 0.25], ["Zn", "4d", 0.25, 0.25, 0.75], ["Al", "4b", 0, 0, 0.5], ["F", "4e", 0, 0.25, 0.8745], ["F", "8h", 0, 0.0829, 0.278], ["F", "16j", 0.1862, 0.112, 0.5638]], "relaxed_in": "r²SCAN", "before_relaxation": {"source": "a measured one from the Crystallography Open Database", "space_group": "Imma", "cell": {"a": 7.092, "b": 10.092, "c": 7.337}, "sites": [["Na", "4a", 0, 0, 0], ["Na", "4c", 0.25, 0.25, 0.25], ["Zn", "4d", 0.25, 0.25, 0.75], ["Al", "4b", 0, 0, 0.5], ["F", "4e", 0, 0.25, 0.8701], ["F", "8h", 0, 0.0817, 0.2793], ["F", "16j", 0.1834, 0.1123, 0.5663]]}}, "values": {"formation_energy_eV_per_atom": -3.233, "energy_above_hull_meV_per_atom": 7, "cohesive_energy_eV_per_atom": 4.45, "band_gap_eV": 5.64, "gap_is_direct": true, "least_direct_gap_eV": 5.64, "density_g_per_cm3": 3.44, "volume_Å3_per_atom": 11.9, "magnetic_order": "none", "dimensions_of_bonding": 3, "is_polar": false, "nearest_neighbours_Å": {"Al–F": 1.8, "Zn–F": 1.99, "Na–F": 2.21}, "neighbours": {"Na1": "8 F (2 at 2.21, 4 at 2.53 and 2 at 2.69 Å, the nearest two 180° apart) [NaF₈ hexagonal bipyramid]", "Na2": "8 F (4 at 2.45 and 4 at 2.73 Å) [2 more F at 3.28 Å]", "Zn": "6 F (2 at 1.99 and 4 at 2.01 Å) [ZnF₆ octahedron, angles 83 to 97°]", "Al": "6 F (4 at 1.80 and 2 at 1.83 Å) [AlF₆ octahedron, angles 86 to 94°]", "F1": "2 Zn at 1.99 Å (125° apart) and 2 Na at 2.69 Å", "F2": "1 Al at 1.83 Å and 3 Na (1 at 2.21 and 2 at 2.45 Å)", "F3": "1 Al at 1.80 Å, 1 Zn at 2.01 Å (Al–F–Zn 141°) and 2 Na at 2.53 and 2.73 Å"}, "shortest_distances_of_other_pairs_Å": {"Na–Na": 3.53, "Na–Al": 3.53, "Zn–Zn": 3.53, "Na–Zn": 3.59, "Zn–Al": 3.59}, "lowest_mixture_of_other_formulas": [{"formula": "Na5Al3F14", "space_group": "P4/mnc", "share_of_atoms": 0.5, "formation_energy_eV_per_atom": -3.521, "structure_is_from": "the Materials Project"}, {"formula": "ZnF2", "space_group": "P4_2/mnm", "share_of_atoms": 0.273, "formation_energy_eV_per_atom": -2.591, "structure_is_from": "the Materials Project"}, {"formula": "Na3AlF6", "space_group": "P2_1/c", "share_of_atoms": 0.227, "formation_energy_eV_per_atom": -3.403, "structure_is_from": "the Materials Project"}], "energy_above_that_mixture_meV_per_atom": 7}, "measured": ["Measured at an unlisted temperature: a = 7.092 Å, b = 10.092 Å and c = 7.337 Å (Dahlke and Babel, Zeitschrift für anorganische und allgemeine Chemie 620, 1692, 1994; COD 1536228). The relaxed volume is 0.2% smaller. In the measured cell, the relaxed fractional coordinates put every atom within 0.04 Å of its measured place.", "Measured: volume 11.93 Å³/atom (diffraction)."], "notes_on_the_results": {"notes": ["Through its 8 F, Na1 shares edges with 4 Na, 4 Zn and 2 Al, and corners with 2 Na and 2 Al. Through its 8 F, Na2 shares edges with 6 Na, 2 Zn and 4 Al. Through its 6 F, Zn shares edges with 6 Na, and corners with 2 Zn (Zn–F–Zn 125°) and 4 Al. Through its 6 F, Al shares edges with 6 Na, and corners with 2 Na and 4 Zn.", "The relaxed crystal is itself among the listed phases, one from the Materials Project, and the Materials Project or the COD lists a sample in its space group.", "No moments survive from a start with parallel spins.", "The band gap is direct, at Γ."]}, "run_times": {"relaxation_and_ground_state": ["r²SCAN single point, 2 runs (22 atoms): 15 s (45 k-points, spin-polarised) and 17 s (144 k-points) on 4 vCPUs (AMD EPYC).", "r²SCAN relaxation (22 atoms, 45 k-points, 4 steps): 11 s on 16 vCPUs (AMD EPYC).", "r²SCAN single point with band energies (22 atoms, 45 k-points, bands at 54 k-points): 8 s on 16 vCPUs (AMD EPYC).", "r²SCAN single point with band energies (22 atoms, 45 k-points, bands at 10 k-points): 9 s on 4 vCPUs (AMD EPYC).", "Together these used 7.8 vCPU-minutes."]}}